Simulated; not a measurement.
{"formula": "LiCdInF6", "space_group": "P4_2nm", "property": "electric field gradients and quadrupole couplings", "method": {"name": "r²SCAN", "program": "dft", "known_error": "In our tests on 74 crystals, 83 quadrupole couplings of various elements lay typically 10% from the measured ones, and within 25% four times in five, though small ones can be far off."}, "notes": ["The gradients are for atoms at rest. Vzz is the tensor's principal value of largest size. A coupling is the size of eQVzz/h, for the isotope's tabulated quadrupole moment Q (Stone, IAEA, INDC(NDS)-0833, 2021). A site's number counts its element's sites in the structure's order.", "Spin–orbit coupling is left out, which can move the gradients at and beside In. In our tests it moved some heavy elements' by next to nothing, and Bi's in Bi₂Se₃ by over half.", "The remaining notes are on the crystal's structure and ground state.", "The gap of a halide in r²SCAN is typically 25 to 35% too narrow, by our tests."], "structure": {"cell": {"a": 4.917, "c": 9.862}, "sites": [["Li", "2a", 0, 0, 0], ["Cd", "2a", 0, 0, 0.3313], ["In", "2a", 0, 0, 0.6647], ["F", "4c", 0.1844, 0.1844, 0.8315], ["F", "4c", 0.2008, 0.2008, 0.1555], ["F", "4c", 0.2032, 0.2032, 0.5088]], "relaxed_in": "r²SCAN", "starting_structure": "a calculated one from the Alexandria database"}, "values": {"sites": {"Li": {"Vzz_1e21_V_per_m2": -0.037, "asymmetry": 0.17, "isotope": "7Li", "quadrupole_coupling_size_MHz": 0.036, "highest_NQR_line_MHz": 0.018}, "Cd": {"Vzz_1e21_V_per_m2": 5.31, "asymmetry": 0.0}, "In": {"Vzz_1e21_V_per_m2": 4.58, "asymmetry": 0.77, "Vzz_axis": "at right angles to c", "isotope": "115In", "quadrupole_coupling_size_MHz": 85.6, "highest_NQR_line_MHz": 13.6}, "F1": {"Vzz_1e21_V_per_m2": 7.43, "asymmetry": 0.74}, "F2": {"Vzz_1e21_V_per_m2": 7.86, "asymmetry": 0.74}, "F3": {"Vzz_1e21_V_per_m2": -7.66, "asymmetry": 0.7}}}, "ground_state": {"method": "r²SCAN", "program": "dft", "energy_above_hull_meV_per_atom": 30, "magnetic_order": "none"}, "notes_on_the_results": {"notes": ["By Löwdin's projections, In's p orbital along the axis of Vzz holds 0.31 electrons, and the two across it 0.34 each on average. These counts move charge from anions to cations, so they compare only between sites with like neighbours, and to about 0.03 electron. In our tests an imbalance of under 0.2 electron followed the gradient poorly."]}, "run_times": {"this_property": ["r²SCAN single point with electric field gradients (18 atoms, 192 k-points): 30 s on 4 vCPUs (Intel Xeon).", "r²SCAN single point (18 atoms, 192 k-points): 54 s on 4 vCPUs (Intel Xeon).", "Together these used 5.6 vCPU-minutes."]}}